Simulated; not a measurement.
{"formula": "La2WO6", "space_group": "P2_12_12_1", "property": "Seebeck coefficient against doping and temperature", "of": {"carriers": "holes"}, "method": {"name": "Boltzmann equation at a constant relaxation time, on r²SCAN's bands with spin–orbit coupling", "program": "The DFT code and BoltzTraP2 26.3.1", "known_error": "In our only tests with gaps over 1 eV in r²SCAN, on three oxides and TiCoSb, whose gaps reach 2.2 eV, it fell short of all 14 measured coefficients, typically by a third. Our checks add no k-points between the lines that a note describes, so a value can occasionally be off by several times what they show, above all where many bands cross near an edge, as in a supercell."}, "notes": ["Each mass is that of one parabolic band with as many holes and the same conductivity or Seebeck coefficient.", "The values without an axis are for grains of all orientations side by side.", "While one sign of carrier conducts, the coefficient depends on how the relaxation time changes with energy, and not on its length. The second set of values has scattering in proportion to the density of states, which in doped crystals missed measurements by more, nearly always falling short, and sometimes had the wrong sign.", "Doping only moves the Fermi level in the static crystal's bands, which is crude at 10²¹ per cm³. Phonon drag and polarons are left out, and whether the crystal can be so doped or so heated isn't calculated.", "The remaining notes are on the crystal's structure and ground state.", "In a wide-gap oxide of Ti, V, Nb, Ta, Mo or W, the gap in r²SCAN is typically 0 to 15% below the measured edge of absorption, by our tests."], "caution": "Some of these results are doubtful; see the notes after them.", "values": {"net_doping_per_cm3": [1e+18, 1e+19, 1e+20, 1e+21], "seebeck_coefficient_microvolt_per_K": {"300 K": [723, 524, 326, 124], "600 K": [783, 585, 386, 189], "900 K": [829, 631, 432, 236]}, "seebeck_coefficient_with_scattering_by_density_of_states_microvolt_per_K": {"300 K": [693, 495, 298, 104], "600 K": [758, 560, 362, 164], "900 K": [803, 605, 406, 209]}, "seebeck_coefficient_by_axis_microvolt_per_K": {"a": {"300 K": [736, 538, 343, 185], "600 K": [866, 668, 470, 279], "900 K": [902, 704, 505, 308]}, "b": {"300 K": [721, 522, 323, 114], "600 K": [756, 557, 358, 153], "900 K": [787, 588, 390, 188]}, "c": {"300 K": [null, null, null, null], "600 K": [null, null, null, null], "900 K": [null, null, null, null]}}, "conductivity_over_relaxation_time_1e18_per_ohm_m_s": {"300 K": [0.003, 0.03, 0.29, 2.4], "600 K": [0.0016, 0.016, 0.15, 1.3], "900 K": [0.001, 0.01, 0.1, 0.94]}, "conductivity_over_relaxation_time_by_axis_1e18_per_ohm_m_s": {"a": {"300 K": [0.0011, 0.011, 0.11, 0.84], "600 K": [0.00092, 0.0092, 0.092, 0.91], "900 K": [0.00089, 0.0089, 0.089, 0.88]}, "b": {"300 K": [0.0073, 0.072, 0.71, 5.9], "600 K": [0.0034, 0.034, 0.34, 2.8], "900 K": [0.0019, 0.019, 0.19, 1.6]}, "c": {"300 K": [null, null, null, null], "600 K": [null, null, null, null], "900 K": [null, null, null, null]}}, "fermi_level_below_the_valence_band_top_eV": {"300 K": [-0.17, -0.11, -0.05, 0.02], "600 K": [-0.39, -0.27, -0.15, -0.03], "900 K": [-0.64, -0.46, -0.28, -0.09]}, "conductivity_mass_in_electron_masses": {"300 K": [9.5, 9.5, 9.7, 12], "600 K": [18, 18, 18, 21], "900 K": [27, 27, 28, 30]}, "seebeck_mass_in_electron_masses": {"300 K": [5.9, 5.9, 5.8, 4.7], "600 K": [4.7, 4.7, 4.7, 4.4], "900 K": [4.5, 4.5, 4.5, 4.3]}, "highest_power_factor_over_relaxation_time_1e10_W_per_m_K2_s": {"300 K": 4.6, "600 K": 4.8, "900 K": 5.2}, "doping_at_that_power_factor_per_cm3": {"300 K": 4e+20, "600 K": 9e+20, "900 K": 1e+21}, "seebeck_coefficient_at_that_power_factor_microvolt_per_K": {"300 K": 196, "600 K": 196, "900 K": 236}, "gap_of_these_bands_eV": 3.63}, "structure": {"cell": {"a": 7.517, "b": 10.39, "c": 12.809}, "sites": [["La", "4a", 0.02, 0.2229, 0.4131], ["La", "4a", 0.0676, 0.0844, 0.9154], ["La", "4a", 0.2367, 0.0476, 0.1739], ["La", "4a", 0.2387, 0.5544, 0.3657], ["W", "4a", 0.0353, 0.3778, 0.1308], ["W", "4a", 0.051, 0.7287, 0.819], ["O", "4a", 0.0011, 0.2928, 0.8162], ["O", "4a", 0.0227, 0.5576, 0.7701], ["O", "4a", 0.0256, 0.2033, 0.081], ["O", "4a", 0.0286, 0.9433, 0.0704], ["O", "4a", 0.0496, 0.5451, 0.2069], ["O", "4a", 0.0986, 0.9474, 0.4814], ["O", "4a", 0.1514, 0.2485, 0.6107], ["O", "4a", 0.1746, 0.6571, 0.9351], ["O", "4a", 0.1747, 0.3042, 0.2485], ["O", "4a", 0.1768, 0.8821, 0.8505], ["O", "4a", 0.1788, 0.8518, 0.2943], ["O", "4a", 0.2509, 0.5897, 0.5556]], "relaxed_in": "r²SCAN", "starting_structure": "a calculated one from the Materials Project"}, "ground_state": {"method": "r²SCAN", "program": "dft", "energy_above_hull_meV_per_atom": 7, "magnetic_order": "none"}, "notes_on_the_results": {"notes": ["The holes are so heavy that they may hop rather than move in bands, which the calculation assumes.", "The bands have a gap of 3.63 eV, against a gap of 3.72 eV without spin–orbit coupling. r²SCAN puts empty f bands too low and filled ones too high, so these results would be unreliable if the narrow f bands of La lay near a band edge, which this calculation doesn't tell.", "The sums count the calculated bands' states within 1.2 eV of the band edges, with BoltzTraP2's limit on the Fermi function's argument (fd._FD_XMAX) set to 60. For the second set, our script finds the mean squared velocity at each energy in bins of 0.005 meV, on up to eight randomly shifted k-meshes.", "BoltzTraP2 interpolated the bands from 56 k-points that symmetry leaves distinct, and misses further points near the edges by about 3 meV. The crystal's lattice planes lie up to 12.8 Å apart, so each k-point near a band edge was put on a line of 12 across the zone, at right angles to those planes. As a check, the sums were repeated with lines of half as many, and with a Fourier series that is smoother from one line to the next, each time with other random shifts. That changes the given tables of Seebeck coefficients and conductivities by 4% or less, with a coefficient's size taken as at least 86 μV/K and at most 500. Any that it changes by over 5%, or doesn't give, is null, as is an axis's coefficient wherever its conductivity is. So is any mass or power factor that rests on one, or itself changes by over 10%, or whose best doping isn't settled.", "The highest power factor is sought among the dopings of 10¹⁷ to 10²¹ per cm³ that give the coefficient the carriers' own sign, and leave the Fermi level within 0.5 eV of the gap. At 900 K it is still rising at one of those limits.", "The remaining notes are on the crystal's structure and ground state.", "The crystal lies 7 meV per atom above another structure of this formula, one from the Materials Project in space group P2_12_12_1 too but with its atoms arranged differently."]}, "run_times": {"this_property": ["r²SCAN+SOC single point with band energies, 2 runs (72 atoms, 12 k-points): 7.1 min (bands at 16 k-points) and 16 min (bands at 40 k-points) on 16 vCPUs (Intel Xeon).", "r²SCAN+SOC single point with band energies (72 atoms, 12 k-points, bands at 46 k-points): 10 min on 16 vCPUs (Intel Xeon).", "BoltzTraP2, band interpolation and Boltzmann transport, 3 runs (72 atoms, 144 bands): from 80 s to 95 s (both of those: 56 irreducible k-points) on 4 vCPUs (Intel Xeon), summing to 4.4 min.", "Together these used 9.2 vCPU-hours."]}}